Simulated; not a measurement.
{"formula": "CaCdSn2Se4", "space_group": "P2/m", "property": "point defect", "of": {"defect": "Dy on Ca's site"}, "method": {"name": "HSE06 supercell at one k-point, with the atoms held where r²SCAN+rVV10 left them after a search in PBEsol, and corrected for its size, with the 4f electrons of Dy held in the core, as many as Dy³⁺ has", "program": "VASP 6.6.1, with our DFT code for the band gap and the permittivities, and pydefect 0.10.1 for the correction", "known_error": "This sort of defect wasn't checked systematically, but donors' levels deeper than 0.1 eV were 0.3 eV from measured ones on average, and anion vacancies' 0.5 eV; any level at which the 4f shell of Dy gains or loses an electron is missing, and so is any charge that needs one; those tests had no host whose gap r²SCAN closes."}, "notes": ["Charges from +1 to −1 were calculated, in a supercell of 48 atoms whose images lie 11.0 Å apart. There, at one mean-value k-point, away from Γ, VASP relaxed eleven defect structures with PBEsol, and then, with r²SCAN+rVV10, the best at each charge that the defect held. A relaxation stops, often at its first step in the second functional, once it is predicted to gain under 4 meV more in the first or 8 meV in the second, and that gain is counted. One that runs out of steps may have up to 50 meV left. The size correction (after Kumagai and Oba) uses a static permittivity of 91 to 124 by axis, from our DFT code's perturbation theory with r²SCAN. That functional gives this crystal next to no gap, so the permittivity is a rough one, from a coarse k-mesh that avoids the points of high symmetry, and with the response to a field in HSE06.", "A shallow level's depth isn't the hybrid's own, since the model takes its mass and permittivity from the study in r²SCAN.", "The values leave out spin–orbit coupling."], "caution": "Some of these results are doubtful; see the notes after them.", "values": {"host_band_gap_eV": 0.27, "stable_charges": [1, 0], "transition_levels": [{"charges": "+1/0", "above_valence_band_eV": 0.27, "below_conduction_band_eV": 0.0, "kind": "shallow donor"}]}, "structure": {"cell": {"a": 7.232, "b": 4.174, "c": 7.271, "beta": 109.65}, "sites": [["Ca", "1a", 0, 0, 0], ["Cd", "1e", 0.5, 0.5, 0], ["Sn", "1f", 0, 0.5, 0.5], ["Sn", "1g", 0.5, 0, 0.5], ["Se", "2m", 0.2599, 0, 0.764], ["Se", "2n", 0.2494, 0.5, 0.2411]], "relaxed_in": "r²SCAN+rVV10", "starting_structure": "a calculated one from the Alexandria database"}, "ground_state": {"method": "r²SCAN+rVV10", "program": "our DFT code", "energy_above_hull_meV_per_atom": 81, "magnetic_order": "none"}, "notes_on_the_results": {"notes": ["VASP then ran HSE06 on two of the defect's structures and on the perfect cell, with the atoms held. Those are the states that were stable in r²SCAN or might become so, and the hybrid hasn't tested any other charge. The valence-band top is the perfect cell's highest level, moved by r²SCAN's step from its k-point to the true top, and the gap of 0.3 eV is HSE06's by our DFT code.", "As the Fermi level rises through the gap, the defect's charge goes from +1 to 0. (+1/0) is shallow: no deeper state of its electron was found, and a hydrogen-like model with a calculated band mass of 0.19 free-electron masses binds it by under 0.01 eV. No negative state was found to be stable in the gap.", "Counting from the valence-band top, the study from r²SCAN+rVV10's energies, in the same gap, has (+1/0) shallow, under 0.01 eV from the conduction-band bottom by a hydrogen-like model.", "At a charge of +1, it has 6 Se at 2.83 to 2.90 Å, where Ca had 6 Se at 2.93 Å.", "The 4f electrons of Dy are held in the core, so any band edge, level or trapping that they would bring is left out. At a charge of −1 the extra electrons spread widely from each of the search's usual starting structures that settled in PBEsol, whose conduction band lies too low. So four distorted starting structures were relaxed again at a k-point where that band lies 0.08 eV higher. None gave a settled structure with those electrons localised in the gap. A DX centre isn't ruled out.", "With so narrow a gap in r²SCAN the bands are far from parabolic, so the band mass is rough, and so is a shallow level's depth. Only the nearest neighbours are listed, so longer bonds may be left out.", "In r²SCAN+rVV10 the crystal's bands meet or nearly do, so its step to the valence-band top is rough.", "The remaining notes are on the crystal's structure and ground state.", "The ground state's bands, in r²SCAN+rVV10, touch or overlap only slightly, and that functional can close a real gap."]}, "run_times": {"this_property": ["Our DFT code, r²SCAN single point, 2 runs (8 atoms): 12 s (48 k-points) and 30 s (200 k-points) on 4 vCPUs (Intel Xeon).", "Our DFT code, r²SCAN single point with band energies, 2 runs (8 atoms, 120 k-points): 12 s (bands at 193 k-points) and 49 s (bands at 951 k-points) on 16 vCPUs.", "Our DFT code, r²SCAN single point with band energies, 2 runs (8 atoms): 22 s (120 k-points, bands at 10 k-points) and 24 s (96 k-points, bands at 4 k-points) on 4 vCPUs (Intel Xeon).", "Our DFT code, HSE06 single point with band energies, 2 runs (8 atoms, 80 k-points): 1.9 min (bands at 2 k-points) and 3.8 min (bands at 5 k-points) on 16 vCPUs.", "Our DFT code, r²SCAN DFPT permittivity and Born charges with their ground state (8 atoms, 48 k-points): 2.9 min on 16 vCPUs (Intel Xeon).", "Our DFT code, HSE06 DFPT permittivity and Born charges with their ground state (8 atoms, 48 k-points): 14 min on 32 vCPUs (Intel Xeon).", "Our DFT code, r²SCAN DFPT Γ-point phonons with their ground state (8 atoms, 48 k-points): 8.3 min on 16 vCPUs (Intel Xeon).", "pydefect, finite-size charge corrections, 12 runs: 2 to 3 s each on 4 vCPUs (AMD EPYC), summing to 30 s.", "Its runs, timed or not, include those on the perfect crystal, and the semilocal search for the defect's structures."]}}